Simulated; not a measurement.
{"reaction": "PI → P + I", "what": "Loss of I from phosphorus monoiodide as a radical, in the gas", "about": "Each species is calculated as one uncharged molecule in vacuum, in its lowest form found, whatever its form in a real solid, liquid or vapour. Molecules are chosen to fill series, and some have never been made.", "series": ["Loss of I from MI as a radical, in the gas", "Loss of X from PX as a radical, in the gas", "Loss of I from PIₙ as a radical, in the gas"], "method": {"program": "The DFT code, in Gaussian basis sets, with all electrons and scalar relativity (X2C).", "structures": "Shapes, conformers and spins were searched with the learned potential OrbMol-v2. The lowest few of each spin were then relaxed in PBE0-D3(BJ), which also gave the harmonic vibrations. That used x2c-TZVPPall on C and H, and the energies' basis on other atoms.", "energies": "Single points on those structures, each with a search for lower electronic states, in x2c-TZVPPall (quadruple zeta from K on) with added diffuse functions, and with no counterpoise correction. Open shells are unrestricted, and so is a singlet where that lowers it. Each species has the spin that is lowest in ωB97M-V, which is the main method. ωB97M(2) is a double hybrid.", "CCSD(T)": "On restricted Hartree–Fock orbitals, in x2c-TZVPPall, plus MP2's change on going to x2c-QZVPPall with added diffuse functions. Hf to Hg instead have cc-pwCVTZ-PP and cc-pwCVQZ-PP, with core potentials. The valence is correlated, with any shells just under it, and the rest is frozen. It isn't extrapolated to a complete basis.", "thermal_terms": "An ideal gas at 1 bar, of rigid rotors with PBE0-D3(BJ)'s unscaled harmonic vibrations. The entropy of modes under about 100 cm⁻¹ is damped by Grimme's formula. Only one conformer counts, so entropies and free energies of floppy molecules are rough. All the methods share these terms, and the spin–orbit shift.", "charges_and_bond_orders": "Intrinsic charges and spin populations come from the DFT code's own form of intrinsic atomic orbitals, and bond orders are Wiberg–Mayer indices in similar orbitals.", "spin_orbit_coupling": "Its shift is that of self-consistent two-component PBE0, in a triple-zeta basis with spin–orbit core potentials on heavy atoms. A light degenerate radical has its first-order lowering instead, and a free F, Cl or Br atom has its hydride's shift plus that lowering (an atom's from the DFT code's built-in PBE atom)."}, "check_against_measurements": "On 36 measured main-group bond enthalpies (nearly all to H, halogens or alkyls, and none of them to Ga or In), ωB97M-V is off by a mean of 10 kJ/mol (3.1%), and passes the marks that were set beforehand. Its changes between like molecules are 18% off, and 40 of the 40 clear ones have the right sign. The other methods' mean errors are PBE0-D3(BJ) 4.7% on 39, r²SCAN-D4 5.4% on 39, ωB97M(2) 3.3%, CCSD(T) 3.3% on 38. Cases that the two ωB97M functionals were probably fitted to don't count for those.", "check_of_the_search": "Of 139 random reactions that were searched again, with 2.5 times the effort and other random starts, 0 of 263 species and 2 of 32 saddles came out over 4 kJ/mol lower. The largest fall in a barrier was 41 kJ/mol (13%). The reaction enthalpies moved by a mean of 0.1 kJ/mol (0.04%). That leaves out 1 whose repeat hadn't ended.", "products_less_reactants": {"enthalpy_at_298_K_kJ_per_mol": {"ωB97M-V": 205.2, "PBE0-D3(BJ)": 225.8, "r²SCAN-D4": 226.3, "ωB97M(2)": 201.8, "CCSD(T)": 196.2}, "agreement": "The 5 values agree on its sign. They span 30 kJ/mol, or 15% of ωB97M-V's.", "its_parts_kJ_per_mol": {"ωB97M-V electronic energy": 235.4, "spin–orbit shift": -30.4, "PBE0-D3(BJ) zero-point energy": -2.3, "heating to 298 K": 2.5}, "PBE0-D3(BJ)_entropy_at_298_K_J_per_mol_K": 88, "ωB97M-V_Gibbs_energy_at_1_bar_kJ_per_mol": {"298 K": 179, "500 K": 161, "700 K": 142}, "D3(BJ)_dispersion's_part_of_PBE0's_value_kJ_per_mol": 4.3}, "the_broken_bond_in_PBE0-D3(BJ)": {"ligand": "I", "distances_Å": {"P–I": 2.37}, "bond_order": 1.35, "relaxed_force_constant_N_per_m": 214, "ligand's_intrinsic_charge_e": 0.03, "ligand's_Bader_charge_e": -0.14, "electronic_energy_to_part_the_unrelaxed_fragments_kJ_per_mol": 255, "their_relaxation_afterwards_kJ_per_mol": {"the rest": 0, "the ligand": 0}}, "ceilings_on_the_rate": {"method": "A rough ceiling, as no path was searched: the equilibrium constant, times the rate at which the two products would rejoin if every collision of hard spheres 5 Å across did so, and at most kT/h. A barrier to rejoining, a change of spin or the need to line up makes the real rate lower, perhaps by powers of ten. It's the forward rate alone, in the high-pressure limit, so a small molecule at a reactor's pressure can be far slower, and a surface far faster. The rates aren't checked against measurements, and an error of 10 kJ/mol changes one 8-fold at 300 °C. The methods share their entropies, whose error can be tenfold too, and isn't in the spread.", "200 °C": {"log10_of_the_rate_per_s": {"ωB97M-V": -8.1, "PBE0-D3(BJ)": -10.4, "r²SCAN-D4": -10.5, "ωB97M(2)": -7.8, "CCSD(T)": -7.1}, "spread_across_methods_in_powers_of_ten": 3.3, "in_ωB97M-V": {"set_by": "the products' parting", "ΔH_kJ_per_mol": 206, "log10_of_the_prefactor_of_exp(−ΔH/RT)_per_s": 14.6}}, "300 °C": {"log10_of_the_rate_per_s": {"ωB97M-V": -4.2, "PBE0-D3(BJ)": -6.1, "r²SCAN-D4": -6.1, "ωB97M(2)": -3.9, "CCSD(T)": -3.4}, "spread_across_methods_in_powers_of_ten": 2.7, "in_ωB97M-V": {"set_by": "the products' parting", "ΔH_kJ_per_mol": 207, "log10_of_the_prefactor_of_exp(−ΔH/RT)_per_s": 14.6}}, "400 °C": {"log10_of_the_rate_per_s": {"ωB97M-V": -1.4, "PBE0-D3(BJ)": -3.0, "r²SCAN-D4": -3.1, "ωB97M(2)": -1.2, "CCSD(T)": -0.7}, "spread_across_methods_in_powers_of_ten": 2.3, "in_ωB97M-V": {"set_by": "the products' parting", "ΔH_kJ_per_mol": 207, "log10_of_the_prefactor_of_exp(−ΔH/RT)_per_s": 14.6}}}, "species": [{"species": "PI", "name": "phosphorus monoiodide", "formula": "IP", "spin": "triplet", "⟨S²⟩_in_ωB97M-V": 2.007, "spins_tried": ["singlet", "triplet"], "starts_relaxed": {"by the learned potential": 18, "by DFT, until clearly higher": 2}, "in_PBE0-D3(BJ)": {"bonds_to_the_centre": [{"ligand": "I", "count": 1, "distances_Å": {"P–I": 2.37}, "bond_order": 1.35, "relaxed_force_constant_N_per_m": 214, "ligand's_intrinsic_charge_e": 0.03}], "centre's_charge_e": {"intrinsic": -0.03, "Bader": 0.14}, "centre's_intrinsic_spin_population": 1.82, "dipole_moment_D": 0.07, "highest_filled_level_eV": -6.71, "orbital_gap_eV": 3.69, "zero_point_energy_kJ_per_mol": 2.3, "entropy_at_298_K_J_per_mol_K": 256, "strongest_harmonic_infrared_bands_[cm⁻¹,km/mol]": [[382, 24]], "atoms_Å": "P 0.000 0.000 0.000; I 1.505 -0.533 -1.751"}}, {"species": "P", "name": "phosphorus atom", "formula": "P", "spin": "quartet", "⟨S²⟩_in_ωB97M-V": 3.75, "spins_tried": ["doublet", "quartet"], "electronic_energies_of_other_low_spins_over_this_one_kJ_per_mol": {"broken-symmetry doublet (a mixture of spins, with ⟨S²⟩ = 1.76 in ωB97M-V)": {"ωB97M-V": 79.4, "PBE0-D3(BJ)": 63.1, "r²SCAN-D4": 58.7, "ωB97M(2)": 92.9}}, "in_PBE0-D3(BJ)": {"centre's_intrinsic_spin_population": 3.0, "dipole_moment_D": 0.0, "highest_filled_level_eV": -7.52, "orbital_gap_eV": 4.86, "zero_point_energy_kJ_per_mol": 0.0, "entropy_at_298_K_J_per_mol_K": 163, "atoms_Å": "P 0.000 0.000 0.000"}}, {"species": "I", "name": "iodine atom", "formula": "I", "smiles": "[I]", "spin": "doublet", "⟨S²⟩_in_ωB97M-V": 0.753}], "run_times": ["search over shapes, conformers and spins, with the learned potential OrbMol-v2 (2 atoms): 9 s on 4 vCPUs (AMD EPYC).", "PBE0-D3(BJ) relaxations and vibrations, in the DFT code, 3 runs (1 to 2 atoms): 6 to 35 s each on 4 vCPUs (AMD EPYC).", "single points in four functionals, with PBE0's charges and bond orders, in the DFT code, 4 runs (1 to 2 atoms): 7 to 24 s each on 4 vCPUs (AMD EPYC).", "PBE0 single points without and with spin–orbit coupling, in the DFT code, 3 runs (1 to 2 atoms): 4 to 9 s each on 4 vCPUs (AMD EPYC).", "CCSD(T) in a triple-zeta basis, and MP2 in a quadruple-zeta one, in the DFT code, 3 runs (1 to 2 atoms): 5 to 12 s each on 4 vCPUs (AMD EPYC).", "PBE0-D3(BJ) single points of the two unrelaxed fragments, in the DFT code (1 atoms): 4 s on 4 vCPUs (AMD EPYC)."]}